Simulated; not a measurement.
{"formula": "Na2CdZrS4", "space_group": "P2/m", "property": "spin–orbit splittings at the band edges", "method": {"name": "r²SCAN with spin–orbit coupling", "program": "our DFT code", "known_error": "In our tests on 11 semiconductors with no atom heavier than tellurium, r²SCAN's split-off energies were typically 5% under the measured ones (in Carrier and Wei, arXiv:cond-mat/0403409), while its gaps are usually too narrow, and its spin splittings have had only one test against measurement (Sakano et al., arXiv:1205.3005)."}, "notes": ["The bands, and so the gap, were made self-consistent with spin–orbit coupling, with no atom moved.", "The crystal has an inversion, which with time reversal keeps every level twofold, so no band's spins are split.", "Coordinates of k are in the reciprocal axes of the conventional cell.", "The remaining notes are on the crystal's structure and ground state.", "The gap in r²SCAN is typically 20 to 30% too narrow, by our tests."], "structure": {"cell": {"a": 6.728, "b": 3.809, "c": 6.956, "beta": 109.37}, "sites": [["Na", "1a", 0, 0, 0], ["Na", "1e", 0.5, 0.5, 0], ["Cd", "1f", 0, 0.5, 0.5], ["Zr", "1g", 0.5, 0, 0.5], ["S", "2m", 0.2534, 0, 0.7166], ["S", "2n", 0.2773, 0.5, 0.2737]], "relaxed_in": "r²SCAN", "starting_structure": "a calculated one from the Alexandria database"}, "values": {"r²SCAN_gap_without_the_coupling_eV": 1.12, "r²SCAN_gap_with_the_coupling_eV": 1.12, "valence_top_at": "zone-boundary point k = (0.5, 0, 0)", "conduction_bottom_at": "Γ", "valence_spin_splitting_meV": 0, "valence_spin_splitting_coefficient_α_eV_Å": 0, "conduction_spin_splitting_meV": 0, "conduction_spin_splitting_coefficient_α_eV_Å": 0}, "ground_state": {"method": "r²SCAN", "program": "our DFT code", "energy_above_hull_meV_per_atom": 44, "magnetic_order": "none"}, "repeats": [{"of": "a study of the band edges with spin–orbit coupling", "report": ["VASP calculated the crystal again in r²SCAN with spin–orbit coupling, self-consistently and with no atom moved. VASP's levels were taken at the k-points of our DFT code's edges. The bands without the coupling are our DFT code's.", "Band gap with the coupling: 1.12 eV, indirect, from the zone-boundary point k = (0.5, 0, 0) to Γ. Here k is in the reciprocal axes of the conventional cell.", "Without the coupling, neither edge is a threefold level that lies clear of the other bands, so no split-off energy is given.", "The crystal has an inversion, which with time reversal keeps every level twofold, so no band's spins are split."]}], "notes_on_the_results": {"notes": ["Without the coupling, neither edge is a threefold level that lies clear of the other bands, so no split-off energy is given."]}, "run_times": {"this_property": ["Our DFT code, r²SCAN+SOC single point with band energies (8 atoms, 54 k-points, with a search for the band edges over many further k-points): 4 s on 16 vCPUs (AMD EPYC)."]}}